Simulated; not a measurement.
{"formula": "NpHICl", "space_group": "R3m", "property": "magnetic ground state among collinear orders", "method": {"name": "r²SCAN+rVV10", "program": "dft", "known_error": "On compounds of Ce, Yb and the actinides in our tests, it told rightly whether a magnet has a net moment or is an antiferromagnet in 29 of 41, and gave moments to 30 of 43 that have no magnetic order."}, "notes": ["The moments are spins alone, and a site's is that within a sphere whose radius is about 0.4 of its atom's shortest bond.", "The values with spin–orbit coupling rest on a further run, with no atom moved and the spins started along c. All the others leave it out. A small change in an actinide's spin doesn't show that the coupling matters little.", "A partly filled 5f shell has several states in r²SCAN, and a calculation can end in one that is up to 0.1 eV per atom above the lowest, with another gap and another ranking of the magnetic orders.", "The moments on neptunium are the spins alone, without the orbital moment, which opposes the spin and is usually as large or larger. The real moments on neptunium, and their order, may be quite different, or they may vanish.", "r²SCAN puts the filled 5f levels of neptunium too high and the empty ones too low, so the real gap may be much wider than r²SCAN's, as it was by 1.5 to 2 eV in our tests of three dioxides.", "With spin–orbit coupling a gap in r²SCAN+rVV10 is usually too narrow, so it needn't be nearer the real one than the gap without.", "The nearest spins form triangles, whose three spins can't all be opposed. So a non-collinear order, which this search leaves out, may be lower."], "caution": "Some of these results are doubtful; see the notes after them.", "structure": {"cell": {"a": 4.004, "c": 21.303}, "sites": [["Np", "3a", 0, 0, 0], ["H", "3a", 0, 0, 0.337], ["I", "3a", 0, 0, 0.7703], ["Cl", "3a", 0, 0, 0.5867]], "relaxed_in": "r²SCAN+rVV10", "starting_structure": "a calculated one from the Alexandria database"}, "values": {"magnetic_order": "antiferromagnetic", "kind_of_order_is_decided_in_this_method": true, "net_moment_μB_per_formula_unit": 0.0, "site_moments_μB": {"Np": [3.36, -3.36]}, "with_spin_orbit": {"sizes_of_spin_moments_μB": {"Np": 3.23}}, "without_it_on_the_same_k_points": {"sizes_of_spin_moments_μB": {"Np": 3.36}}, "list_of_orders": [{"order": "the ground state's order (spins opposed in 2/3 of the Np–Np pairs at 4.00 Å, 1/3 at 6.94 Å and 1/3 at 7.47 Å)", "energy_meV_per_magnetic_atom": -2.5}, {"order": "spins opposed in 2/3 of the Np–Np pairs at 4.00 Å, 2/3 at 6.94 Å and 2/3 at 7.47 Å", "energy_meV_per_magnetic_atom": -2.4}, {"order": "spins opposed in 2/3 of the Np–Np pairs at 4.00 Å, 2/3 at 6.94 Å and 1/3 at 7.47 Å", "energy_meV_per_magnetic_atom": -2.3}, {"order": "parallel spins", "energy_meV_per_magnetic_atom": 0}]}, "ground_state": {"method": "r²SCAN+rVV10", "program": "dft", "energy_above_hull_meV_per_atom": 2}, "notes_on_the_results": {"notes": ["By their coarse meshes of k-points, the list's energies can be several meV off.", "Spins are opposed in 2/3 of the Np–Np pairs at 4.00 Å. The spins form (110) layers 2.0 Å apart, two up and two down.", "This is the lowest state found from nine collinear starts. The list's distances and energies, per Np, are from rougher runs with fewer k-points, on the structure relaxed from parallel spins. With the two compared states relaxed and with the full k-points, this state lies 2.7 meV per Np below parallel spins. The list leaves out further states, from +0.2 up."]}}